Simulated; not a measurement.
{"material": "amorphous SiO₂/largely crystalline HfO₂ with an oxide layer of 75% Nb and 25% Li", "family": "dipole layers between amorphous silica and largely crystalline hafnia", "design": {"dopant": "Li", "codopant": "Nb", "share": 75}, "added_cations_1e14_per_cm2": {"Li": 1.81, "Nb": 5.44}, "method": "Learned potentials made this structure. NEP89 quenched the two films, and PET-MAD relaxed them, and then, with every mass set to 25 u, melted the middle of the stack at 5000 K, held it at 3200 K for 4.5 ps, cooled it to 1400 K in 9 ps and then to 100 K, and relaxed it. r²SCAN at 500 eV (PAW, Γ point, dipole correction) then relaxed it for up to 12 steps, towards 0.12 eV/Å. Atoms tagged 0 stayed where the potentials put them, and those tagged 2 moved as one body. The undoped stacks' and crystalline oxides' values were calculated beforehand in the DFT code, with the same PAW files. A threshold shift is the vacuum step of a blank, which is the same stack with a layer of HfO₂, less this stack's.", "check_against_measurements": "This method missed its check: for six elements, differences between mean shifts were 0.32 V off, where 0.25 was allowed and predicting no change gives 0.44. That supports a large change's direction, and not its size. The other quantities are unchecked. No measured shift was compared for Li. No measured shift was compared for Nb.", "limits": "There is no silicon channel, gate metal or fixed charge, and the layer was put at the interface by hand. The potentials have no explicit long-range electrostatics. PET-MAD's energies favour large dipoles more than r²SCAN's do, so it probably exaggerates differences between layers. The slab's free faces can set its gap. The melt's height is fixed by an assumed volume for each oxide, which the added thickness mostly repeats.", "note": "This is one small glass. Its step scatters from glass to glass by 0.6 to 1.2 V, depending on the layer, so only the mean of many is a prediction. A state's shares are as the DFT code divides it among the atoms, and another division would give other shares.", "zero_of_the_shifts": "The blank only adds HfO₂ to HfO₂, which should shift nothing, yet its vacuum step lies 0.26 ± 0.05 V from that of the stack with no layer, for an unknown cause. So the zero of these shifts is unsure by about that much, and those from the blank were mostly more negative than the measured ones.", "threshold_shift_of_all_cells_V": {"mean": -0.38, "standard_error": 0.066, "cells": 128, "mean_from_the_stack_with_no_layer": -0.116}, "r2SCAN": {"vacuum_step_hafnia_less_silica_eV": -2.454, "slab_gap_eV": 3.12, "highest_filled_state_shares": {"Si": 0.04, "O": 0.95, "Hf": 0.0, "Nb": 0.01, "Li": 0.0}, "lowest_empty_state_shares": {"Si": 0.0, "O": 0.33, "Hf": 0.14, "Nb": 0.53, "Li": 0.0}, "threshold_shift_V": 0.536, "largest_force_left_eV_per_angstrom": 0.072, "dopants": {"Li": {"effective_coordination_number": 4.28, "oxygen_bond_angstrom": 2.047, "share_of_its_oxygens_on_Si": 0.33, "share_of_its_oxygens_on_Hf": 0.78}, "Nb": {"effective_coordination_number": 4.48, "oxygen_bond_angstrom": 1.907, "share_of_its_oxygens_on_Si": 0.45, "share_of_its_oxygens_on_Hf": 0.55}}, "Si_O_Si_bridges": 40, "oxygens_on_one_Si": 17, "O_O_bonds": 0}, "structure_from_the_learned_potentials": {"cell_angstrom": [10.5, 10.5, 29.0], "elements": "Si Si O O Si O Si O O O O O Si O O O Si O O O O Si O O Si O O O O O Si O O O O O O Si O O Si O O O Si O O O O O O Si O Si O O O Si O Si Si O Si Si Si Si Si O Si O Si O O O O Hf O Hf O O Hf O O Hf Hf Hf O Hf Hf O Hf O O O O O O O O Hf Hf O O O Hf Hf O Hf O O O O O Hf O O Hf Hf O O O Hf O O O O O Hf O O O Hf Hf O O O O Hf Hf Hf O O O O Nb Li Nb O O O Nb O O O O O O O O O O Nb O Nb O Nb O Li", "tags": "111011001010100101001111001110011000111011100111001000000111101000000110222122221111121121111222212122212212221121122211112111211122212211212121111111111111111111111111", "positions_angstrom": [[9.969, 7.733, 11.334], [0.667, 4.788, 11.297], [9.247, 7.791, 9.902], [8.092, 8.083, 7.664], [0.245, 2.947, 8.97], [9.808, 9.93, 14.517], [3.524, 4.917, 7.69], [3.116, 3.634, 6.746], [2.97, 9.631, 10.652], [4.098, 6.416, 5.198], [6.076, 9.226, 17.561], [0.769, 2.7, 5.769], [2.01, 9.158, 11.831], [2.774, 8.664, 6.168], [2.64, 6.227, 7.331], [7.435, 1.473, 9.773], [5.498, 5.743, 5.83], [0.628, 4.365, 9.714], [1.29, 6.825, 5.242], [4.812, 10.078, 5.762], [5.021, 8.191, 9.83], [1.027, 6.361, 15.471], [8.289, 4.062, 10.823], [5.293, 0.175, 10.183], [6.309, 0.128, 5.956], [5.06, 5.32, 7.337], [0.267, 7.684, 14.802], [10.441, 6.208, 11.52], [3.499, 4.41, 9.228], [6.863, 2.955, 7.4], [2.055, 2.389, 6.725], [5.081, 2.28, 8.907], [4.878, 7.047, 12.229], [10.346, 6.828, 7.583], [1.585, 2.335, 8.283], [8.13, 5.674, 8.678], [5.692, 1.344, 12.575], [4.892, 2.999, 12.969], [6.604, 6.191, 18.091], [6.619, 6.899, 5.774], [9.196, 2.783, 11.334], [10.039, 2.067, 10.119], [7.046, 6.584, 10.874], [3.594, 10.123, 8.197], [2.75, 7.057, 5.937], [4.003, 2.286, 14.18], [5.972, 4.521, 9.859], [8.428, 1.598, 12.161], [6.418, 1.572, 5.197], [9.166, 7.465, 5.342], [9.13, 8.087, 12.677], [3.431, 10.082, 6.591], [10.021, 4.987, 5.832], [7.791, 7.989, 6.057], [2.642, 0.963, 6.227], [6.151, 4.342, 5.223], [6.517, 0.387, 7.541], [5.909, 7.716, 11.159], [0.565, 8.898, 11.176], [4.21, 9.62, 9.632], [4.718, 3.521, 9.87], [9.66, 3.036, 7.752], [7.39, 5.195, 10.071], [9.029, 7.041, 8.504], [10.364, 6.546, 5.972], [6.956, 3.012, 5.766], [6.589, 1.735, 8.427], [8.534, 3.008, 5.37], [9.867, 3.431, 6.177], [7.44, 4.429, 16.503], [9.33, 8.37, 14.256], [7.341, 9.453, 5.504], [6.0, 7.389, 23.797], [8.393, 9.138, 21.79], [3.193, 0.388, 23.744], [9.447, 4.019, 16.813], [5.671, 2.139, 21.986], [9.81, 0.385, 22.275], [6.0, 0.389, 23.797], [3.143, 9.139, 21.787], [5.617, 4.362, 18.069], [5.648, 2.171, 18.798], [3.53, 8.757, 18.279], [8.918, 9.199, 19.505], [7.739, 2.206, 19.743], [7.144, 9.138, 23.374], [1.836, 3.668, 19.823], [3.642, 2.108, 19.573], [4.558, 7.388, 22.27], [1.804, 7.143, 19.783], [7.041, 7.648, 16.744], [4.49, 0.598, 16.683], [4.312, 4.588, 13.31], [5.671, 5.638, 21.985], [3.142, 2.14, 21.788], [0.751, 0.385, 23.8], [3.142, 5.642, 21.788], [0.208, 2.654, 17.727], [8.441, 3.889, 23.749], [2.894, 5.519, 19.723], [1.896, 5.636, 23.375], [6.0, 3.89, 23.799], [0.421, 9.137, 21.987], [9.638, 0.763, 20.074], [7.145, 5.638, 23.375], [1.896, 2.136, 23.375], [9.584, 3.459, 20.138], [7.145, 2.137, 23.375], [0.75, 3.886, 23.803], [3.191, 3.888, 23.743], [9.375, 5.479, 18.201], [6.933, 1.108, 15.507], [8.392, 2.139, 21.791], [1.352, 9.968, 14.81], [2.744, 8.805, 15.616], [3.192, 7.389, 23.746], [9.808, 7.386, 22.275], [4.559, 3.889, 22.271], [4.416, 0.193, 20.14], [7.172, 0.109, 19.398], [1.576, 6.775, 16.956], [8.066, 6.023, 19.602], [0.42, 5.636, 21.988], [2.451, 6.112, 14.69], [1.905, 0.904, 19.608], [4.462, 7.386, 20.23], [0.42, 2.137, 21.99], [2.138, 9.13, 19.753], [3.921, 5.668, 17.992], [8.066, 2.094, 17.8], [0.752, 7.386, 23.8], [1.897, 9.135, 23.374], [9.808, 3.886, 22.276], [8.029, 7.864, 15.029], [8.441, 7.389, 23.75], [8.442, 0.387, 23.748], [5.055, 7.227, 16.026], [5.519, 8.956, 19.558], [4.56, 0.39, 22.272], [6.421, 0.774, 17.428], [5.671, 9.139, 21.984], [9.577, 7.349, 20.214], [8.392, 5.64, 21.79], [5.332, 3.214, 16.351], [3.554, 1.984, 16.028], [8.999, 1.158, 14.042], [0.491, 2.302, 19.474], [4.412, 4.008, 20.076], [1.864, 1.149, 15.661], [6.42, 3.448, 13.542], [3.333, 6.091, 12.927], [8.609, 8.377, 17.731], [10.4, 3.607, 12.139], [1.903, 10.282, 13.0], [0.415, 9.218, 18.926], [6.675, 9.101, 11.695], [4.405, 3.067, 11.389], [3.192, 2.789, 17.72], [7.159, 7.915, 19.898], [0.048, 5.114, 15.576], [7.085, 4.162, 19.585], [7.062, 2.979, 15.22], [2.184, 5.071, 11.825], [3.437, 7.545, 16.804], [2.402, 7.781, 12.553], [6.723, 0.515, 11.373], [8.924, 2.868, 15.107], [0.229, 7.106, 18.527]]}, "structure_after_r2SCAN": {"cell_angstrom": [10.5, 10.5, 29.0], "elements": "Si Si O O Si O Si O O O O O Si O O O Si O O O O Si O O Si O O O O O Si O O O O O O Si O O Si O O O Si O O O O O O Si O Si O O O Si O Si Si O Si Si Si Si Si O Si O Si O O O O Hf O Hf O O Hf O O Hf Hf Hf O Hf Hf O Hf O O O O O O O O Hf Hf O O O Hf Hf O Hf O O O O O Hf O O Hf Hf O O O Hf O O O O O Hf O O O Hf Hf O O O O Hf Hf Hf O O O O Nb Li Nb O O O Nb O O O O O O O O O O Nb O Nb O Nb O Li", "tags": "111011001010100101001111001110011000111011100111001000000111101000000110222122221111121121111222212122212212221121122211112111211122212211212121111111111111111111111111", "positions_angstrom": [[10.121, 7.77, 11.219], [0.728, 4.806, 11.264], [9.246, 7.813, 9.883], [8.092, 8.083, 7.664], [0.254, 2.955, 8.958], [9.884, 9.978, 14.539], [3.524, 4.917, 7.69], [3.116, 3.634, 6.746], [3.185, 9.727, 10.725], [4.098, 6.416, 5.198], [6.33, 9.47, 17.328], [0.769, 2.7, 5.769], [2.098, 9.174, 11.74], [2.774, 8.664, 6.168], [2.64, 6.227, 7.331], [7.487, 1.56, 9.757], [5.498, 5.743, 5.83], [0.652, 4.378, 9.685], [1.29, 6.825, 5.242], [4.812, 10.078, 5.762], [5.101, 8.195, 9.774], [1.259, 6.476, 15.424], [8.333, 4.085, 10.836], [5.466, 0.167, 10.054], [6.309, 0.128, 5.956], [5.06, 5.32, 7.337], [0.483, 7.788, 14.736], [10.507, 6.233, 11.462], [3.506, 4.431, 9.228], [6.863, 2.955, 7.4], [2.055, 2.389, 6.725], [5.068, 2.279, 8.869], [4.943, 7.136, 12.202], [10.346, 6.828, 7.583], [1.585, 2.335, 8.283], [8.13, 5.674, 8.678], [5.75, 1.375, 12.473], [4.976, 3.031, 12.841], [6.847, 6.403, 17.903], [6.619, 6.899, 5.774], [9.252, 2.81, 11.329], [10.082, 2.075, 10.123], [7.08, 6.577, 10.875], [3.594, 10.123, 8.197], [2.75, 7.057, 5.937], [4.119, 2.353, 14.091], [5.996, 4.492, 9.884], [8.493, 1.614, 12.155], [6.418, 1.572, 5.197], [9.166, 7.465, 5.342], [9.39, 8.25, 12.581], [3.431, 10.082, 6.591], [10.021, 4.987, 5.832], [7.791, 7.989, 6.057], [2.642, 0.963, 6.227], [6.151, 4.342, 5.223], [6.517, 0.387, 7.541], [5.987, 7.754, 11.113], [0.764, 8.857, 10.896], [4.315, 9.645, 9.592], [4.72, 3.521, 9.828], [9.66, 3.036, 7.752], [7.411, 5.186, 10.072], [9.029, 7.041, 8.504], [10.364, 6.546, 5.972], [6.956, 3.012, 5.766], [6.589, 1.735, 8.427], [8.534, 3.008, 5.37], [9.867, 3.431, 6.177], [7.56, 4.641, 16.268], [9.523, 8.418, 14.171], [7.341, 9.453, 5.504], [6.26, 7.62, 23.564], [8.653, 9.369, 21.556], [3.453, 0.619, 23.511], [9.586, 4.183, 16.636], [5.932, 2.37, 21.753], [10.07, 0.616, 22.042], [6.26, 0.62, 23.564], [3.403, 9.371, 21.554], [5.925, 4.533, 17.831], [5.911, 2.398, 18.654], [3.805, 8.91, 18.046], [9.192, 9.44, 19.225], [7.989, 2.408, 19.521], [7.404, 9.369, 23.141], [2.096, 3.919, 19.604], [3.908, 2.337, 19.371], [4.818, 7.62, 22.037], [2.084, 7.375, 19.648], [7.278, 7.849, 16.574], [4.646, 0.703, 16.582], [4.426, 4.631, 13.198], [5.932, 5.869, 21.752], [3.402, 2.371, 21.555], [1.011, 0.616, 23.567], [3.402, 5.873, 21.555], [0.443, 2.878, 17.515], [8.701, 4.121, 23.516], [3.171, 5.752, 19.48], [2.156, 5.867, 23.142], [6.26, 4.121, 23.566], [0.681, 9.368, 21.754], [9.892, 1.001, 19.837], [7.405, 5.869, 23.142], [2.156, 2.367, 23.142], [9.846, 3.701, 19.918], [7.405, 2.369, 23.142], [1.01, 4.118, 23.57], [3.451, 4.12, 23.51], [9.564, 5.711, 17.958], [7.246, 1.235, 15.269], [8.652, 2.371, 21.558], [1.43, 10.017, 14.749], [2.928, 8.914, 15.433], [3.452, 7.62, 23.513], [10.068, 7.617, 22.042], [4.819, 4.121, 22.038], [4.662, 0.405, 19.909], [7.431, 0.358, 19.137], [1.797, 6.907, 16.902], [8.314, 6.245, 19.393], [0.68, 5.868, 21.755], [2.722, 6.256, 14.692], [2.162, 1.142, 19.392], [4.754, 7.6, 20.0], [0.68, 2.368, 21.757], [2.422, 9.346, 19.514], [4.213, 5.833, 17.744], [8.308, 2.401, 17.567], [1.012, 7.617, 23.567], [2.157, 9.366, 23.141], [10.068, 4.117, 22.043], [8.244, 7.772, 14.86], [8.702, 7.62, 23.517], [8.702, 0.618, 23.515], [5.322, 7.435, 15.816], [5.778, 9.188, 19.305], [4.82, 0.621, 22.039], [6.609, 1.038, 17.167], [5.931, 9.37, 21.751], [9.834, 7.584, 19.97], [8.652, 5.872, 21.557], [5.664, 3.12, 16.241], [3.668, 2.052, 15.901], [8.986, 1.134, 14.06], [0.761, 2.543, 19.254], [4.659, 4.239, 19.874], [2.011, 1.186, 15.607], [6.531, 3.519, 13.315], [3.433, 6.136, 12.848], [8.873, 8.699, 17.442], [10.462, 3.636, 12.118], [1.845, 10.281, 12.909], [0.708, 9.435, 18.682], [6.763, 9.117, 11.668], [4.365, 3.04, 11.324], [3.436, 3.006, 17.524], [7.441, 8.167, 19.616], [0.307, 5.209, 15.441], [7.339, 4.38, 19.372], [7.248, 3.14, 14.978], [2.234, 5.092, 11.814], [3.692, 7.676, 16.578], [2.445, 7.79, 12.478], [6.829, 0.531, 11.321], [9.099, 3.1, 14.895], [0.51, 7.302, 18.377]]}, "run_times": ["melt and quench of 2 cells with the learned potential PET-MAD, 64 runs (168 atoms): 2,368 to 6,025 s each on 4 vCPUs (AMD EPYC, Intel Xeon).", "r²SCAN relaxation, 128 runs (168 atoms): 86 to 1,017 s each on 16 vCPUs (AMD EPYC, Intel Xeon).", "HSE06 single point, 4 runs (168 atoms): 381 to 480 s each on 16 vCPUs (AMD EPYC)."]}